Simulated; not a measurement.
{"formula": "MnIr2Al4", "space_group": "R-3m", "property": "magnetic moments under pressure", "method": {"name": "r²SCAN, from cells of slightly less and more volume with the shape and atoms relaxed, at 0 K", "program": "dft", "known_error": "In our tests of r²SCAN on three strongly magnetic metals, the net moment's fall with pressure was within 12% of the measured one in two of them, but three times too small in YFe₂, and in 29 crystals whose d ln m/d ln V was 1 or more, another meta-GGA found no magnetic order in half, and typically differed by a factor of two in the rest."}, "notes": ["The values leave out spin–orbit coupling.", "The remaining notes are on the crystal's structure and ground state.", "r²SCAN can give a metal moments that are too large, or that the real one lacks, and can choose the wrong order."], "structure": {"cell": {"a": 4.229, "c": 20.215}, "sites": [["Mn", "3a", 0, 0, 0], ["Ir", "6c", 0, 0, 0.2563], ["Al", "6c", 0, 0, 0.1319], ["Al", "6c", 0, 0, 0.3889]], "relaxed_in": "r²SCAN", "starting_structure": "a calculated one from the Alexandria database"}, "values": {"log_moment_slope_with_log_volume": 0.73, "hydrostatic_bulk_modulus_GPa": 168}, "ground_state": {"method": "r²SCAN", "program": "dft", "energy_above_hull_meV_per_atom": 0, "magnetic_order": "ferromagnetic"}, "notes_on_the_results": {"notes": ["With 2% less and more volume (steps of 0.02 in ln V), and the shape and atoms relaxed, in the same magnetic order, the pressure changes by +3.50 and −3.21 GPa, which is a bulk modulus of 168 GPa. Each 1% of volume changes a by 0.31% and c by 0.39%.", "The integral of the spin density's size, which is 0.63 μB per atom, changes by −1.48% when squeezed and by +1.46% when stretched, so d ln m/d ln V is 0.73. The net moment changes by −0.024 and +0.024 μB per formula unit."]}, "run_times": {"this_property": ["r²SCAN relaxation in a fixed cell, 5 runs (7 atoms, 864 k-points, spin-polarised): from 6 s (2 steps) to 14 s (4 steps) on 16 vCPUs (AMD EPYC), summing to 53 s."]}}